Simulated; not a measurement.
{"formula": "YU3P4", "space_group": "Cmmm", "property": "magnetic ground state among collinear orders", "method": {"name": "r²SCAN", "program": "dft", "known_error": "On compounds of Ce, Yb and the actinides in our tests, it told rightly whether a magnet has a net moment or is an antiferromagnet in 29 of 41, and gave moments to 30 of 43 that have no magnetic order. Its competing phases and elements may have used any of our builds. Put on one zero, their energies agreed within 0.13 meV per atom in nine of ten, but about one magnetic run in fifty ended in another state."}, "notes": ["The moments are spins alone, and a site's is that within a sphere whose radius is about 0.4 of its atom's shortest bond.", "A label such as U1 counts that element's sites, in the structure's order.", "The values with spin–orbit coupling rest on a further run, with no atom moved and the spins started along c. All the others leave it out. A small change in an actinide's spin doesn't show that the coupling matters little.", "The polarisation is averaged over about 0.1 eV.", "A partly filled 5f shell has several states in r²SCAN, and a calculation can end in one that is up to 0.1 eV per atom above the lowest, with another gap and another ranking of the magnetic orders. In our tests, r²SCAN's volumes for metals with moments on uranium ran from 4% too small to 7% too large.", "The moments on uranium are the spins alone, without the orbital moment, which opposes the spin and is usually as large or larger. The real moments on uranium, and their order, may be quite different, and in many such metals they vanish.", "DFT can miss strong correlation in the 5f bands of uranium, so the real states at the Fermi level may be quite different.", "r²SCAN can give a metal moments that are too large, or that the real one lacks, and can choose the wrong order."], "caution": "Some of these results are doubtful; see the notes after them.", "structure": {"cell": {"a": 8.156, "b": 11.435, "c": 3.963}, "sites": [["Y", "2a", 0, 0, 0], ["U", "2b", 0.5, 0, 0], ["U", "4f", 0.25, 0.25, 0.5], ["P", "4h", 0.2515, 0, 0.5], ["P", "4i", 0, 0.2483, 0]], "relaxed_in": "r²SCAN", "starting_structure": "a calculated one from the Alexandria database"}, "values": {"magnetic_order": "ferromagnetic", "kind_of_order_is_decided_in_this_method": true, "net_moment_μB_per_formula_unit": 7.98, "magnetisation_T": 0.5, "site_moments_μB": {"U1": 2.26, "U2": 2.25, "P1": -0.06, "P2": -0.07}, "spin_polarisation_at_fermi_level_percent": 62, "with_spin_orbit": {"sizes_of_spin_moments_μB": {"U": 2.05}, "net_spin_moment_μB_per_formula_unit": 7.29}, "without_it_on_the_same_k_points": {"sizes_of_spin_moments_μB": {"U": 2.24}, "net_spin_moment_μB_per_formula_unit": 7.89}, "list_of_orders": [{"order": "parallel spins", "energy_meV_per_magnetic_atom": 0}, {"order": "spins opposed in none of the U1–U1 pairs at 3.96 Å, 1/4 of the U1–U2 pairs at 4.03 Å and half of the U2–U2 pairs at 4.08 Å", "energy_meV_per_magnetic_atom": 9.1}, {"order": "spins opposed in none of the U1–U1 pairs at 3.96 Å, half of the U1–U2 pairs at 4.03 Å and none of the U2–U2 pairs at 4.08 Å", "energy_meV_per_magnetic_atom": 18.5}, {"order": "spins opposed in all of the U1–U1 pairs at 3.96 Å, half of the U1–U2 pairs at 4.03 Å and none of the U2–U2 pairs at 4.08 Å", "energy_meV_per_magnetic_atom": 51}]}, "ground_state": {"method": "r²SCAN", "program": "dft", "energy_above_hull_meV_per_atom": 13}, "notes_on_the_results": {"notes": ["By their coarse meshes of k-points, the list's energies can be several meV off.", "This is the lowest state found from 11 collinear starts. The list's distances and energies, per U, are from rougher runs with fewer k-points, on the structure relaxed from parallel spins. With the two compared states relaxed and with the full k-points, the best other state (spins opposed in none of the U1–U1 pairs at 3.96 Å, half of U1–U2 at 4.03 Å and none of U2–U2 at 4.08 Å) lies 5.6 meV per U higher. The list leaves out further states, from +24 up."]}}